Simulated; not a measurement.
{"formula": "Mg13Au2", "space_group": "P-1", "property": "Bader charges", "method": {"name": "r²SCAN, with Bader's analysis of the density", "program": "our DFT code", "known_error": "In our tests on over 100 crystals, our DFT code's and VASP's mean charges of an element differed by 0.01 e in the median, and by about 0.3 e at most, in perchlorates, where our DFT code's match a calculation with all the electrons."}, "notes": ["Sites are numbered by element in the order of the structure's list, and are given only where an element's atoms differ by 0.05 e or more.", "A Bader charge is not an oxidation state: in a salt it's usually smaller, and in an alloy it also counts how the atoms share the space.", "Our own script averages the atoms' charges, and gives any maximum of the density on a bond between two like atoms of a non-metal or metalloid to those atoms.", "Electrons between the atoms, as in an electride, count as an atom's unless the density has a maximum there.", "The values leave out spin–orbit coupling."], "caution": "The crystal's structure or ground state is in some doubt; see the notes after the results.", "structure": {"cell": {"a": 6.078, "b": 7.356, "c": 8.106, "alpha": 67.55, "beta": 89.6, "gamma": 78.04}, "sites": [["Mg", "1a", 0, 0, 0], ["Mg", "2i", 0.0412, 0.5779, 0.6472], ["Mg", "2i", 0.1857, 1.0007, 0.6521], ["Mg", "2i", 0.2887, 0.0969, 0.2551], ["Mg", "2i", 0.2303, 0.5763, 1.012], ["Mg", "2i", 0.4292, 0.2236, 0.8676], ["Mg", "2i", 0.4757, 0.3423, 0.4272], ["Au", "2i", 0.1907, 0.7205, 0.3117]], "relaxed_in": "r²SCAN", "starting_structure": "a calculated one from the Alexandria database"}, "values": {"mean_charges_e": {"Mg": 0.7, "Au": -4.55}, "charges_of_unlike_sites_e": {"Mg1": 1.28, "Mg2": 1.1, "Mg3": 0.7, "Mg4": -0.2, "Mg5": 0.51, "Mg6": 0.52, "Mg7": 1.27}, "mean_basin_volumes_Å3": {"Mg": 16.2, "Au": 58.0}}, "ground_state": {"method": "r²SCAN", "program": "our DFT code", "energy_above_hull_meV_per_atom": 54, "magnetic_order": "none"}, "notes_on_the_results": {"notes": ["The remaining notes are on the crystal's structure and ground state.", "The crystal's relaxation moved far from the starting structure."]}, "run_times": {"this_property": ["Our DFT code, r²SCAN single point with Bader charges (15 atoms, 280 k-points): 42 s on 16 vCPUs (Intel Xeon)."]}}